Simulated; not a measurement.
{"material": "amorphous Al₇₂Si₂₈ oxide", "family": "silicate, aluminate and oxynitride glasses", "design": {"Al": 72, "Mg": 0, "Sr": 0, "La": 0, "Y": 0, "Sc": 0, "Ta": 0, "Ti": 0, "nitrogen": 0}, "nominal_atomic_percent": {"Al": 27.27, "Si": 10.61, "O": 62.12}, "method": "A learned potential (a NEP fitted to r²SCAN) cooled 16 melts of about 398 atoms from 3480 K at 7 K/ps in LAMMPS. Anions were kept from pairing in the melts, and any percentage of N in the name is of the anions. The densities and neighbours are the potential's, at 300 K, over the 16 that stayed amorphous. The mean coordination counts the anions around a cation, which lie within 2.4 Å of Al and 2.1 Å of Si. The neighbours are counted in the same way. The rest are means over small cells, which the potential quenched faster. r²SCAN in the DFT code relaxed the atoms without spin, in a cell whose volume the potential had set, and HSE06 was run on the result. A gap lies between a cell's highest filled and lowest empty levels at Γ, so tail and defect states count. The formation energy is from the elements' crystals and O₂ and N₂ molecules, with no correction. The quench is many orders of magnitude faster than any real melt's, and the glass has no hydrogen or pores, so a deposited film may be denser or lighter. This composition may crystallise or unmix when it is really melted.", "check_against_measurements": {"summary": "This method's density was compared with 56 measurements on bulk silicate, aluminate and oxynitride glasses, of which 23 were new after the potential's last refit. It was 4% low on average and 11% low at worst, in the only glass with Ta, and a change between two glasses was off by 3.7% (root mean square). Only one glass had Ti, and every one with nitrogen also had Mg, Sr, Sc, Y or La. The number density is the same quantity over the known mean mass, so it has the same errors. No deposited film was compared, and nor was any gap, formation energy or coordination number.", "properties": {"density": {"bar": "met", "least_change_taken_as_resolved": "8%"}, "number density": {"bar": "met", "least_change_taken_as_resolved": "8%"}}}, "density_g_per_cm3": {"mean": 2.729, "standard_error": 0.01}, "atoms_per_nm3": {"mean": 81.046, "standard_error": 0.307}, "mean_coordination": {"mean": 4.31, "standard_error": 0.013}, "formation_energy_ev_per_atom": {"mean": -3.046, "standard_error": 0.003}, "r2scan_gap_ev": {"mean": 4.395, "standard_error": 0.049}, "hse06_gap_ev": {"mean": 5.497, "standard_error": 0.052}, "each_glass_density_g_per_cm3": [2.788, 2.787, 2.71, 2.686, 2.682, 2.739, 2.634, 2.777, 2.693, 2.751, 2.725, 2.743, 2.717, 2.738, 2.73, 2.758], "neighbours": {"Al": {"O": {"number": 4.423, "distance_angstrom": 1.823}}, "Si": {"O": {"number": 4.019, "distance_angstrom": 1.634}}}, "small_cells": {"asked": 6, "relaxed": 6, "with_hse06": 6, "whose_relaxation_ended_early": 0, "with_crystalline_order": 0}, "run_times": ["a learned potential's quench at 7 K/ps in LAMMPS, 4 melts to a run, 4 runs (399 to 401 atoms): 3,565 to 3,645 s each on 4 vCPUs (AMD EPYC).", "a learned potential's quench of 6 small cells in LAMMPS (79 atoms): 213 s on 4 vCPUs (AMD EPYC).", "r²SCAN relaxation, 6 runs (79 to 82 atoms): 22 to 39 s each on 16 vCPUs (AMD EPYC, Intel Xeon).", "r²SCAN single point, 6 runs (79 to 82 atoms): 5 to 6 s each on 16 vCPUs (AMD EPYC, Intel Xeon).", "HSE06 single point, 6 runs (79 to 82 atoms): 10 to 30 s each on 16 vCPUs (AMD EPYC, Intel Xeon)."]}